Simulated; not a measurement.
{"formula": "Eu", "space_group": "Im-3m", "property": "the elastic constants, and the bulk, shear and Young's moduli", "method": {"name": "small strains, starting from the crystal as relaxed in LAK", "program": "VASP 6.6.1", "run_in": "LAK", "as_run": ["VASP strained the relaxed crystal, in LAK."], "in_general": "The cell is strained slightly along each independent direction, its atoms are relaxed, and the elastic constants are read from the stresses, in the ground state's own method and magnetic order. The moduli are Hill's means for a dense polycrystal at 0 K. They say how a perfect crystal gives at first, and nothing of when it yields or breaks. Our DFT code, VASP or ABINIT gives the forces and stresses, and our own scripts fit the constants to them. Outside our DFT code they also relax the atoms, and they correct VASP's stress for its cutoff."}, "notes": ["VASP strained the relaxed crystal, in LAK."], "caution": "Some of these results are doubtful; see the notes after them.", "values": {"bulk_modulus_in_GPa": 19, "shear_modulus_in_GPa": 11, "Young's_modulus_in_GPa": 27}, "structure": {"cell": {"a": 4.476}, "sites": [["Eu", "2a", 0, 0, 0]], "relaxed_in": "LAK", "starting_structure": "a measured one from the Crystallography Open Database"}, "notes_on_the_results": {"notes": ["Elastic constants in GPa (atoms relaxed under strains of about 2%): C₁₁ = 24.4, C₁₂ = 16.0, C₄₄ = 19.4.", "A polycrystal, by Hill's mean: bulk modulus 18.8 GPa, shear modulus 10.6 GPa, Young's modulus 26.9 GPa, Poisson's ratio 0.26. The crystal is so anisotropic that the mean is only a rough guide, since Reuss's and Voigt's bounds put the shear modulus between 7.9 and 13.3 GPa."]}, "run_times": {"this_calculation": ["The learned potential PET-OMat, finite-difference Hessian to precondition DFT's relaxation, 3 runs (1 atom): 1 s each on 4 vCPUs (AMD EPYC), summing to 3 s.", "VASP, LAK relaxation in a fixed cell for the elastic constants, 2 runs (1 atom, 21×21×21 k-mesh, spin-polarised, 1 step): 25 to 40 min each on 32 vCPUs (AMD EPYC).", "VASP, LAK relaxation in a fixed cell for the elastic constants (1 atom, 21×21×21 k-mesh, spin-polarised, 1 step): 4.2 min on 16 vCPUs (AMD EPYC).", "Together these used 36 vCPU-hours."]}}